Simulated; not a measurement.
{"formula": "Ba2LaPdO6", "space_group": "Fm-3m", "property": "plasma frequency and Fermi velocity", "method": {"name": "r²SCAN", "program": "The DFT code and BoltzTraP2 26.3.1", "known_error": "In our tests on 28 metals, its plasma frequencies missed the measured ones by 13% in the median and were mostly too high, most of all in the magnets Fe and FeSn, at 1.7 and 2.6 times the measured."}, "notes": ["BoltzTraP2 interpolated the bands from 120 irreducible k-points. The sums over the Fermi surface are at 300 K, without spin–orbit coupling. The plasma frequency is Drude's, unscreened. All electrons are taken to have one mean free path λ, which isn't calculated. Correlations that make electrons heavier are left out.", "These are the figures of the magnetic order that is given, and can change much with that order.", "The remaining notes are on the crystal's structure and ground state.", "Without a U, r²SCAN can turn an insulating oxide or halide with moments into a metal.", "r²SCAN can give a metal moments that are too large, or that the real one lacks, and can choose the wrong order."], "caution": "The crystal's structure or ground state is in some doubt; see the notes after the results.", "values": {"plasma_frequency_eV": 1.35, "rms_fermi_velocity_1e5_m_per_s": 1.42, "resistivity_times_mean_free_path_1e-16_ohm_m2": 40.0, "spin_polarisation_of_current_percent": -100}, "structure": {"cell": {"a": 8.561}, "sites": [["Ba", "8c", 0.25, 0.25, 0.25], ["La", "4a", 0, 0, 0], ["Pd", "4b", 0.5, 0.5, 0.5], ["O", "24e", 0.2702, 0, 0]], "relaxed_in": "r²SCAN", "starting_structure": "a calculated one from the Alexandria database"}, "ground_state": {"method": "r²SCAN", "program": "dft", "energy_above_hull_meV_per_atom": 58, "magnetic_order": "ferromagnetic"}, "notes_on_the_results": {"notes": ["The mean plasma frequency is 0.01 eV for the majority spin and 1.35 eV for the minority spin, which add in squares. In these sums the two spins have 0.00 and 0.54 states per eV and atom. With one relaxation time, the current's spin polarisation is 100%, in favour of the minority spin.", "The remaining notes are on the crystal's structure and ground state.", "The Pd ions lie on a symmetry axis and, by a rough count from the net moment, may have their d level partly filled. Uniform strains that split it led to no clearly lower state, but no run started from a Jahn–Teller distortion that alternates from ion to ion. So r²SCAN could have missed a gap that needs such a distortion, or an order of the orbitals or charges."]}, "run_times": {"this_property": ["r²SCAN single point with band energies (10 atoms, 8×8×8 k-mesh, bands at 29 k-points, spin-polarised): 17 s on 4 vCPUs (AMD EPYC).", "r²SCAN single point with band energies, 4 runs (10 atoms, 8×8×8 k-mesh, spin-polarised): from 8 s (bands at 56 k-points) to 15 s (bands at 320 k-points) on 16 vCPUs (AMD EPYC), summing to 47 s.", "BoltzTraP2, band interpolation and Boltzmann transport, 3 runs (10 atoms, 9 bands): from 6 s (29 irreducible k-points) to 6 s (120 irreducible k-points) on 4 vCPUs (AMD EPYC), summing to 18 s.", "Together these used 15 vCPU-minutes."]}}